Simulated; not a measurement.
{"material": "amorphous Al₂O₃", "defect": "C in place of Al", "method": "These results are calculated by density functional theory, in the hybrid HSE06 unless a key names another functional. The film is modelled by 6 periodic cells, with no surface, which were chosen from 8 for a low energy and a wide gap. First the learned potential PET-MAD-S 1.6 quenched them from the melt at about 60 K/ps, with springs to keep hot anions from pairing. r²SCAN then aged each by keeping whichever of over 100 local disturbances lowered it, and r²SCAN+rVV10 relaxed it to zero stress. Plain r²SCAN then relaxed its atoms once more. Each site is a random Al atom of a cell. The film only relaxes about the defect, and isn't melted or annealed with it, so an impurity that was there during growth may be bonded otherwise. Our plane-wave PAW DFT code relaxed each charge at fixed volume and spin, first in r²SCAN (500 eV) from distorted starts and from the neighbouring charges' structures, and then in HSE06 (450 eV) from the best of those, at the k-point (¼, ¼, ¼), with Γ too for the band edges. Spin–orbit coupling and zero-point motion are left out. Charged cells have Kumagai and Oba's correction, and vertical levels that of Gake et al., both in our own code, with the film's dielectric constants from perturbation theory in r²SCAN, at Γ in one to three of its cells.", "known_error": "In our tests, mostly on vacancies, H and main-group guests in oxides and nitrides, a site's thermodynamic level in HSE06 moved by 0.05 eV in VASP at the same structures (root mean square), by 0.2 in a cell four times as large, and by 0.2 with 60% more starts, which moved a mean of six sites by 0.1. Most hardly moved, and a few by 1 eV or more. Those starts moved HSE06's vertical levels by 0.4 eV, and formation energies in both HSE06 and r²SCAN by 0.2, apart from two sites in Si₃N₄. Where we compared them, HSE06's gaps of such cells lay from about 1.5 eV under measured ones (SiO₂ and AlN) to about 1 over (Nb₂O₅), so whether a level near an edge is in a real film's gap isn't settled.", "check_against_measurements": "In HSE06, eleven vertical levels in amorphous oxides were 0.9 eV from measured absorption, photoemission and detrapping energies (root mean square), which misses our bar of 0.6, though an absorption also has the attraction that these leave out. The error in a change was 1.2 eV, against 2.1 for predicting none. HSE06's thermodynamic levels in two silicate glasses failed against redox potentials in melts: under 80% of pairs were in order, and changes were worse than predicting none. A melt compensates each charge and these cells don't, and the errors follow the defect's charge, by about 1 eV for each unit.", "definitions": "A level is the Fermi level at which two relaxed charges are equal in energy, whatever barrier lies between them. A vertical level keeps the atoms of its first charge, and has no attraction between electron and hole. Each method's edges are its own highest filled and lowest empty levels of the same cell with nothing added. They can be tail states, and they and the film's own traps can lie on the miscoordinated atoms that a fast quench leaves. U is the level at which a charge gains an electron less that at which it loses one. It is given only at sites where every carrier is on or beside the defect, and the spin on the C changes in both steps with no bond between anions made or broken, so its mean needn't be the difference of the mean levels. A carrier counts as spread if under about half of it lies in a sphere of 15 atoms' volume. So small a cell can't hold a shallow, hydrogen-like state. A state with no unpaired electron is spin-restricted. Each method has its own state of each charge, which is the lowest that it found, except that one with a spread carrier has to be 0.7 eV lower to count, and one with a carrier trapped elsewhere 0.5 eV. Charges that weren't tried can be lower, as the film itself can trap further carriers. A bond is any contact within 0.45 Å of the covalent radii's sum that no third atom bridges at over 80°. Formation energies have the Fermi level at the method's own valence edge, and exchange atoms with graphite and fcc Al. They leave out what the glass itself gained, where undoing the defect shows a gain. If the C held all the change, its formal valence would be the charge plus 3. An atom's spin or share is that in its Voronoi cell.", "charges_tried": ["+1", "0", "−1"], "site": "1 of 6", "place_angstrom": [7.41, 5.79, 0.95], "bonds_of_the_Al_that_was_there_in_r2scan": "O at 1.75, O at 1.76, O at 1.77, O at 1.81 Å", "the_host_cells_atoms_by_number_of_bonds_in_r2scan": {"Al": {"4": 16, "5": 25, "6": 3}, "O": {"3": 57, "4": 9}}, "structure_before_relaxing_made_from_the_r2scan_host": {"lattice_angstrom": [[10.449, 0.259, -0.019], [0.262, 10.756, 0.165], [-0.018, 0.166, 10.526]], "positions_angstrom": {"Al1": [6.58, 10.98, 6.12], "Al2": [1.52, 3.31, 2.31], "Al3": [10.37, 10.93, 10.51], "Al4": [8.77, 9.14, 6.63], "Al5": [0.96, 8.06, 4.69], "Al6": [7.98, 6.15, 5.68], "Al7": [1.61, 1.05, 4.25], "Al8": [8.69, 9.91, 3.99], "Al9": [6.87, 8.11, 9.58], "Al10": [3.22, 6.97, 6.41], "Al11": [0.59, 3.12, 9.96], "Al12": [7.49, 10.69, 8.89], "Al13": [1.97, 8.17, 0.34], "Al14": [7.81, 3.78, 6.49], "Al15": [9.69, 1.61, 2.25], "Al16": [3.84, 7.44, 8.91], "Al17": [6.01, 8.2, 6.85], "Al18": [8.77, 5.45, 8.91], "Al19": [4.64, 2.1, 4.0], "Al20": [2.36, 0.94, 8.54], "Al21": [9.95, 7.95, 9.27], "Al22": [9.3, 7.01, 3.03], "Al23": [0.28, 5.63, 0.72], "Al24": [6.92, 1.86, 1.5], "Al25": [3.53, 3.02, 10.41], "Al26": [8.29, 2.46, 8.82], "Al27": [2.07, 0.73, 1.0], "Al28": [0.48, 2.52, 6.94], "Al29": [1.43, 8.69, 7.69], "Al30": [2.34, 6.33, 3.1], "Al31": [4.79, 7.46, 1.51], "Al32": [3.37, 9.71, 3.6], "Al33": [5.03, 2.28, 7.23], "Al34": [3.55, 10.23, 6.75], "Al35": [7.92, 4.07, 3.42], "Al36": [2.69, 4.0, 5.0], "Al37": [4.94, 5.2, 5.42], "Al38": [5.03, 4.35, 2.28], "Al39": [3.0, 4.25, 7.91], "Al40": [9.11, 1.53, 5.36], "Al41": [6.05, 3.78, 9.64], "Al42": [5.94, 10.16, 3.1], "Al43": [8.3, 9.64, 1.15], "O44": [1.94, 4.58, 3.37], "O45": [7.37, 9.26, 7.85], "O46": [2.87, 2.28, 4.47], "O47": [5.61, 1.81, 5.51], "O48": [8.24, 3.07, 4.85], "O49": [7.26, 5.09, 9.97], "O50": [0.45, 1.38, 5.6], "O51": [5.01, 6.96, 5.99], "O52": [10.07, 8.86, 7.75], "O53": [2.48, 8.13, 3.67], "O54": [6.75, 4.95, 2.36], "O55": [8.8, 0.74, 9.12], "O56": [8.7, 5.3, 7.07], "O57": [3.09, 5.77, 5.11], "O58": [8.58, 5.74, 4.06], "O59": [0.42, 1.44, 0.49], "O60": [3.13, 1.2, 10.1], "O61": [4.38, 0.35, 3.52], "O62": [6.9, 3.4, 7.97], "O63": [2.2, 10.81, 2.81], "O64": [1.96, 10.34, 7.85], "O65": [0.55, 2.14, 3.14], "O66": [9.4, 3.76, 9.33], "O67": [7.03, 10.84, 1.94], "O68": [7.63, 7.79, 6.01], "O69": [8.44, 10.92, 6.26], "O70": [6.68, 4.94, 5.61], "O71": [0.93, 1.95, 8.52], "O72": [2.21, 3.86, 9.5], "O73": [0.57, 3.97, 1.0], "O74": [9.1, 6.2, 1.45], "O75": [1.55, 7.63, 6.25], "O76": [3.39, 8.48, 7.52], "O77": [3.28, 6.01, 8.01], "O78": [5.64, 2.51, 2.51], "O79": [9.16, 0.23, 1.28], "O80": [1.66, 3.81, 6.61], "O81": [7.11, 9.7, 10.31], "O82": [8.29, 7.22, 9.16], "O83": [4.59, 4.06, 4.02], "O84": [6.38, 7.2, 0.72], "O85": [4.09, 6.06, 2.31], "O86": [1.51, 6.75, 1.33], "O87": [4.86, 3.98, 0.5], "O88": [5.26, 9.76, 6.36], "O89": [4.51, 3.19, 8.81], "O90": [9.11, 2.58, 7.05], "O91": [0.46, 6.75, 3.66], "O92": [5.56, 7.6, 8.55], "O93": [9.7, 9.16, 10.57], "O94": [8.35, 2.8, 2.16], "O95": [4.81, 8.87, 2.59], "O96": [3.57, 1.15, 7.28], "O97": [8.56, 8.64, 2.68], "O98": [4.19, 3.9, 6.51], "O99": [6.98, 2.36, 10.28], "O100": [3.71, 7.99, 10.61], "O101": [1.62, 10.07, 10.91], "O102": [6.21, 0.95, 7.76], "O103": [2.65, 10.26, 5.2], "O104": [9.19, 0.72, 3.74], "O105": [2.79, 2.45, 1.48], "O106": [7.01, 10.05, 4.48], "O107": [9.82, 9.03, 5.05], "O108": [10.35, 6.18, 9.54], "O109": [1.44, 7.9, 9.27], "C110": [7.41, 5.79, 0.95]}}, "gap_in_hse06_ev": 5.67, "gap_in_r2scan_ev": 4.57, "levels": [{"charges": "+1/0", "above_valence_edge_in_hse06_ev": 4.05, "below_conduction_edge_in_hse06_ev": 1.62, "above_valence_edge_in_r2scan_ev": 3.08}, {"charges": "0/−1", "above_valence_edge_in_hse06_ev": 3.65, "below_conduction_edge_in_hse06_ev": 2.02, "above_valence_edge_in_r2scan_ev": 2.76}, {"charges": "+1/−1", "above_valence_edge_in_hse06_ev": 3.85, "below_conduction_edge_in_hse06_ev": 1.82, "above_valence_edge_in_r2scan_ev": 2.92}], "vertical_levels": [{"from_charge": "0", "to_charge": "+1", "above_valence_edge_in_hse06_ev": 1.39, "below_conduction_edge_in_hse06_ev": 4.28}], "u_by_charge_in_hse06_ev": {"0": -0.4}, "states_in_hse06": [{"charge": "+1", "unpaired_electrons": 0, "lowest_of_the_charges_tried_at_fermi_levels": "below 3.85 eV", "formation_energy_in_r2scan_ev": 5.53, "correction_included_in_hse06_ev": 0.12, "bonds_of_the_added_C": "O at 1.25, O at 1.30, O at 1.32 Å", "unpaired_electrons_tried_in_either_method": [0], "starts": {"HSE06": 1, "r²SCAN": 8}, "largest_force_ev_per_angstrom": 0.029, "relaxed_positions_of_atoms_that_moved_over_0.15_angstrom": {"Al9": [7.06, 8.14, 9.32], "Al18": [9.09, 5.49, 8.7], "O49": [7.03, 5.19, 10.41], "O54": [6.67, 5.05, 2.1], "O56": [8.88, 5.33, 6.92], "O58": [8.46, 5.78, 3.95], "O62": [7.04, 3.68, 8.14], "O74": [9.25, 6.23, 1.4], "O82": [8.38, 7.09, 9.06], "O84": [6.35, 6.87, 0.85], "O108": [10.54, 6.2, 9.46], "C110": [6.76, 5.64, 0.92]}}, {"charge": "0", "unpaired_electrons": 1, "carriers": "on or beside the defect", "formation_energy_in_r2scan_ev": 8.61, "bonds_of_the_added_C": "O at 1.37, O at 1.37, O at 1.39 Å", "atoms_with_most_spin": [{"atom": "C110", "spin": 0.69}], "unpaired_electrons_tried_in_either_method": [1], "starts": {"HSE06": 1, "r²SCAN": 15}, "largest_force_ev_per_angstrom": 0.011, "relaxed_positions_of_atoms_that_moved_over_0.15_angstrom": {"Al6": [7.91, 6.24, 5.84], "Al12": [7.4, 10.78, 9.01], "Al23": [0.29, 5.5, 0.94], "Al35": [8.34, 4.4, 3.11], "Al40": [9.08, 1.66, 5.28], "O48": [8.4, 3.34, 4.75], "O49": [7.14, 5.18, 10.2], "O54": [6.75, 5.08, 1.98], "O58": [8.34, 5.98, 4.17], "O62": [7.04, 3.59, 8.11], "O68": [7.6, 7.9, 6.13], "O70": [6.63, 5.02, 5.87], "O73": [0.79, 3.87, 0.94], "O74": [9.41, 5.63, 2.06], "O84": [6.32, 6.93, 0.64], "O91": [0.5, 6.76, 3.82], "O108": [10.23, 6.19, 9.81], "C110": [7.04, 5.75, 0.82]}}, {"charge": "−1", "unpaired_electrons": 0, "carriers": "on or beside the defect", "lowest_of_the_charges_tried_at_fermi_levels": "above 3.85 eV", "formation_energy_in_r2scan_ev": 11.37, "correction_included_in_hse06_ev": 0.24, "bonds_of_the_added_C": "O at 1.25, O at 1.31, Al at 2.05 Å", "unpaired_electrons_tried_in_either_method": [0, 2], "starts": {"HSE06": 1, "r²SCAN": 25}, "largest_force_ev_per_angstrom": 0.045, "relaxed_positions_of_atoms_that_moved_over_0.15_angstrom": {"Al1": [6.65, 10.92, 6.26], "Al9": [7.01, 7.48, 9.7], "Al12": [7.39, 10.53, 8.98], "Al23": [0.22, 5.5, 0.89], "Al30": [2.21, 6.28, 3.27], "Al31": [4.56, 7.35, 1.72], "Al35": [8.42, 4.36, 3.14], "Al40": [9.11, 1.64, 5.22], "Al41": [6.02, 3.97, 9.61], "O44": [1.84, 4.5, 3.47], "O45": [7.34, 9.48, 7.6], "O48": [8.44, 3.3, 4.69], "O49": [6.99, 5.45, 9.53], "O52": [10.13, 9.01, 7.77], "O54": [6.54, 5.29, 2.27], "O58": [8.39, 5.94, 4.16], "O62": [6.84, 3.33, 7.84], "O67": [6.97, 10.86, 1.8], "O69": [8.49, 11.01, 6.13], "O73": [0.74, 3.87, 0.91], "O74": [9.41, 5.58, 2.07], "O81": [7.15, 9.33, 10.28], "O82": [8.39, 7.31, 8.71], "O84": [7.34, 6.88, 0.96], "O85": [3.83, 5.95, 2.44], "O86": [1.35, 6.75, 1.43], "O91": [0.49, 6.74, 3.89], "O99": [6.93, 2.56, 10.27], "O100": [3.66, 7.87, 10.71], "O102": [6.18, 0.93, 7.92], "O108": [10.14, 6.2, 9.77], "C110": [6.37, 6.4, 1.59]}}]}